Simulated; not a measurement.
{"step": "Ti(N(CH3)2)* → Ti* + N(CH3)2*", "face": "γ-TiAl(110)", "about": "Part of a network of reactions for the thermal atomic layer deposition of TiAl on itself. The slab was cut from the crystal at rev-vdW-DF2's lattice (a = 2.808, c = 4.064 Å), and is 8.4 Å thick, with its lowest 57% of atoms held and Al outermost. Its indices are those of the usual four-atom cell, whose a is √2 times that one. In rev-vdW-DF2 it had the lowest surface energy, by only 1 to 3%, of 8 endings of 5 low-index faces that aren't polar, each in its smallest cell, at chemical potentials midway between those of the film's equilibria with its two neighbouring solids. In rev-vdW-DF2's tests of this slab with Cl, CO and an adatom, a finer k-mesh than the energies' moved an energy of adsorption by up to 0.02 eV (1.3%), a wider cell (where the site was the same) by 0.02 eV (1.4%), and more held layers by 0.09 eV (6.0%), where the percentages are of those energies' mean size. The film is taken to be this form of the crystal, though it may grow in another, or be amorphous. The clean slab has no moment in rev-vdW-DF2, but r²SCAN+rVV10 has a magnetic state that is 5 meV an atom lower, which isn't used.", "method": "Plane-wave PAW DFT in our DFT code. rev-vdW-DF2 made the structures and vibrations, from starts that learned potentials proposed, and r²SCAN+rVV10, optB88-vdW and RPBE are single points on those structures. optB88-vdW is close kin to rev-vdW-DF2, so their agreement shows little, and RPBE has no dispersion, so it binds large fragments too weakly. A star marks what is adsorbed. Each fragment is alone in its cell on a clean face, where a film that grows is crowded and rough. Energies are electronic, with no zero-point energy unless they say so. The slab is Al48Ti36, with its lowest 48 atoms held, in a cell of 1.37 nm² by 25 Å, with a dipole correction. Its k-mesh is 2×2 shifted for structures and 3×3 for energies, which are extrapolated from a Gaussian smearing of 0.2 eV. Each energy had a search for lower electronic states. rev-vdW-DF2's also tested for a magnet, and the other methods have spin only where it found one. Wavenumbers are with the slab held still, so by the reduced mass the stretch of a bond to one of its atoms is too low, by up to about half where that atom is much the lighter. Reactants and products are each at their lowest found, and apart, from runs that aren't among those timed here. Atoms count as bonded within 1.22 times the sum of their covalent radii plus 0.1 Å, and hollows of different stacking aren't told apart.", "search": "The learned potential PET-MAD began 18 scans and 40 guesses with the bonds half made, and refined the lowest, which it also tried at 24 other places. Another learned potential climbed from 32 copies of the lowest tops. DFT tried 1 of the lowest paths, and a lower one may exist. Moves between sites and conformers are taken to be faster than the step. One calculator jumped between all these structures, which is the likely cause of any warning on its trajectory's energy.", "known_errors": ["Against 15 barriers of small molecules on Ru, Rh, Ir and NiAl, derived from measurements (three are those of functionals that match molecular beams, one of them RPBE), the mean absolute error was 0.41 eV (46% of the mean size) in rev-vdW-DF2, 0.50 (55%) in r²SCAN+rVV10, 0.35 (39%) in optB88-vdW and 0.16 (18%) in RPBE. On average rev-vdW-DF2 put the 7 from the gas 0.56 eV (77%) too low, the 5 splittings on the surface 0.29 eV (31%) too low and the 3 recombinations 0.28 eV (22%) too high. In rev-vdW-DF2, 29 differences between them of over 0.2 eV (0.87 on average) were 58% off, and 86% had the right sign. So rev-vdW-DF2 missed our pass mark (0.2 eV and 25%, with differences under 50% off and 85% right in sign). RPBE met it. Trends between faces are barely tested. No measured case had a halogen, a precursor or a large ligand, or was on Mo or a silicide.", "In all 26 whole reactions that were checked against tabulated enthalpies (of metal halides, carbonyls and RuO₄), all four methods put the way from the gaseous precursor to the film too far uphill, by a mean 1.6 to 1.9 eV a molecule (47% to 57% of the mean size). Their spread doesn't show this error, and how it's shared among the steps is unknown.", "A random 162 steps were searched again on PET-MAD alone, about three times as hard and from another seed. In rev-vdW-DF2 its top was over 0.1 eV lower (about 14% of a typical barrier) in 24, and that much higher in 11. Only 10 of the lower ones were converged saddles that lead to the products, and those were at most 0.5 eV lower.", "As a test of the program alone, VASP made r²SCAN+rVV10 single points on the same structures for 1099 steps of smaller fragments without spin. Its barriers differed from our DFT code's by a mean 0.004 eV (0.6% of their mean size), and by at most 0.03."], "outcome": "The top is a saddle that was converged on DFT's forces, with a negative curvature along its mode. DFT relaxations from its two sides gave the structures before and after it. Those could stop at 0.05 eV/Å, so either may be a shelf and no true minimum.", "top_above_the_reactants_eV": {"rev-vdW-DF2": 1.03, "r²SCAN+rVV10": 1.15, "optB88-vdW": 1.03, "RPBE": 1.02, "range": "0.13 eV, 12% of their mean size (0.12 eV without RPBE)"}, "reaction_energy_eV": {"rev-vdW-DF2": 0.59, "r²SCAN+rVV10": 0.71, "optB88-vdW": 0.56, "RPBE": 0.62, "range": "0.15 eV, 24% of their mean size (0.15 eV without RPBE)", "signs": "agree"}, "rates": {"about": "By transition-state theory, at kT/h over the highest in free energy of the top and the two sides, with no tunnelling, diffusion or count of equivalent paths. Where two fragments meet, a constant is per site, and is to be multiplied by both coverages. The adsorbate's atoms vibrate harmonically on a rigid slab, with imaginary modes and those under 50 cm⁻¹ raised to that, which understates the entropy of what is loosely bound.", "°C": [200, 300, 400], "forward": {"rev-vdW-DF2_zero_point_change_to_the_top_eV": -0.04, "rev-vdW-DF2_prefactor_over_the_top_at_300_°C_per_s": "3.8e+12", "log10_rate_constant_per_s": {"rev-vdW-DF2": [2.0, 3.8, 5.1], "r²SCAN+rVV10": [0.7, 2.8, 4.3], "optB88-vdW": [2.0, 3.9, 5.2], "RPBE": [2.1, 3.9, 5.2], "range": [1.4, 1.1, 0.9], "range_without_RPBE": [1.3, 1.1, 0.9]}}, "backward": {"rev-vdW-DF2_zero_point_change_to_the_top_eV": -0.06, "rev-vdW-DF2_prefactor_over_the_top_at_300_°C_per_s": "6.1e+12", "log10_rate_constant_per_s": {"rev-vdW-DF2": [8.7, 9.4, 9.9], "r²SCAN+rVV10": [8.8, 9.5, 10.0], "optB88-vdW": [8.5, 9.3, 9.8], "RPBE": [9.2, 9.8, 10.3], "range": [0.7, 0.5, 0.5], "range_without_RPBE": [0.3, 0.2, 0.2]}}}, "in_rev-vdW-DF2": {"apart": {"Ti(N(CH3)2)*": "Ti to 4 Al and 1 Ti; N to 1 Al", "Ti*": "Ti to 4 Al and 1 Ti", "N(CH3)2*": "N to 2 Al"}, "along_the_path": {"before": {"eV_against_the_top_on_the_structures_mesh": -1.02, "parting_Ti1–N6_Å": 2.09, "bonded": "Ti to 4 Al and 1 Ti; N to 1 Al"}, "top": {"eV_against_the_top_on_the_structures_mesh": 0.0, "parting_Ti1–N6_Å": 2.98, "bonded": "Ti to 4 Al and 1 Ti; N to 1 Al"}, "after": {"eV_against_the_top_on_the_structures_mesh": -0.27, "parting_Ti1–N6_Å": 3.56, "bonded": "Ti to 4 Al and 1 Ti; N to 2 Al"}}, "at_the_top": {"bonds_to_the_slab_Å": {"Ti1–Ti(s)": [2.46], "Ti1–Al(s)": [2.75, 2.76, 2.77, 2.78], "N6–Al(s)": [1.94]}, "own_bonds_Å": {"Ti1–C2": 2.59, "C2–N6": 1.44, "N6–C7": 1.46}, "bader_charge_e": -0.26, "bader_charges_e": {"Ti1": 0.57, "C2": 0.26, "N6": -1.35, "C7": 0.32}, "work_function_eV": {"clean": 4.29, "with_it": 3.73}, "d_band_centre_of_the_bonded_atoms_when_clean_eV": 1.13, "moment_of_the_cell_μB": 0.6, "largest_move_of_a_slab_atom_Å": 0.17, "wavenumbers_cm-1": "110i 77 109 153 166 186 197 214 258 265 340 464 894 1023 1060 1102 1127 1196 1345 1393 1417 1428 1436 1451 2596 2739 2864 2906 2918 2990", "structure_Å": "Ti1 0.00 0.00 1.09; C2 -0.70 -2.02 2.55; H3 -0.59 -1.05 3.12; H4 0.15 -2.15 1.84; H5 -0.57 -2.80 3.32; N6 -1.96 -2.12 1.84; C7 -3.09 -2.08 2.78; H8 -3.00 -2.89 3.53; H9 -4.03 -2.22 2.22; H10 -3.15 -1.12 3.32; Ti(s) -0.06 0.03 -1.37; Al(s) 2.12 1.43 0.04; Al(s) -2.13 1.45 0.04; Al(s) 2.14 -1.33 0.00; Al(s) -2.18 -1.36 0.07"}}, "doubts": ["Some of these results are doubtful; see the notes after them."], "notes_on_the_results": {"doubts": ["Ti(N(CH3)2)* has a moment, but r²SCAN+rVV10 would make the whole slab a magnet. So that method ran without spin, and its energy includes rev-vdW-DF2's change with spin, of -0.01 eV.", "Ti* has a moment, but r²SCAN+rVV10 would make the whole slab a magnet. So that method ran without spin, and its energy includes rev-vdW-DF2's change with spin, of -0.03 eV.", "The top has a moment, but r²SCAN+rVV10 would make the whole slab a magnet. So that method ran without spin, and its energy includes rev-vdW-DF2's change with spin, of -0.04 eV.", "The top has a moment in RPBE that differs from rev-vdW-DF2's by over 2 μB, so that energy may include the slab's own magnetism."]}, "run_times": ["a search for a fragment's poses with the learned potential PET-MAD (94 atoms): 498 s on 16 vCPUs (AMD EPYC).", "a search for a step's saddles with the learned potential PET-MAD (94 atoms): 2,155 s on 16 vCPUs (AMD EPYC).", "rev-vdW-DF2 search for a saddle and its ends in our DFT code, with the learned potential PET-MAD choosing the steps (94 atoms): 1,997 s on 16 vCPUs (Intel Xeon).", "rev-vdW-DF2 relaxation of a slab in our DFT code (84 atoms): 24 s on 16 vCPUs (AMD EPYC).", "rev-vdW-DF2 single point on a slab in our DFT code, with a search for lower electronic states, 4 runs (84 to 94 atoms): 22 to 360 s each on 16 vCPUs (AMD EPYC, Intel Xeon).", "r²SCAN+rVV10 single point on a slab in our DFT code, with a search for lower electronic states, 2 runs (84 to 94 atoms): 85 to 161 s each on 16 vCPUs (AMD EPYC).", "optB88-vdW single point on a slab in our DFT code, with a search for lower electronic states, 2 runs (84 to 94 atoms): 35 to 602 s each on 16 vCPUs (AMD EPYC, Intel Xeon).", "RPBE single point on a slab in our DFT code, with a search for lower electronic states, 2 runs (84 to 94 atoms): 26 to 368 s each on 16 vCPUs (AMD EPYC).", "searches for saddles and their ends with a learned potential, and not DFT (94 atoms): 28 s on one shared H100.", "rev-vdW-DF2 force constants of an adsorbate by finite differences in our DFT code, 2 runs (94 atoms): 622 to 2,034 s each on 16 vCPUs (AMD EPYC, Intel Xeon)."]}